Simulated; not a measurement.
{"formula": "PbUSn2S6", "space_group": "R3", "property": "Bader charges", "method": {"name": "r²SCAN+rVV10, with Bader's analysis of the density", "program": "our DFT code", "known_error": "In our tests on over 100 crystals, our DFT code's and VASP's mean charges of an element differed by 0.01 e in the median, and by about 0.3 e at most, in perchlorates, where our DFT code's match a calculation with all the electrons."}, "notes": ["Sites are numbered by element in the order of the structure's list, and are given only where an element's atoms differ by 0.05 e or more.", "A Bader charge is not an oxidation state: in a salt it's usually smaller, and in an alloy it also counts how the atoms share the space.", "Our own script averages the atoms' charges, and gives any maximum of the density on a bond between two like atoms of a non-metal or metalloid to those atoms.", "The values leave out spin–orbit coupling.", "The remaining notes are on the crystal's structure and ground state.", "The ground state's two gaps alone don't show whether spin–orbit coupling has inverted the bands.", "Without spin–orbit coupling, the gap in r²SCAN+rVV10 of a compound of Pb, Bi or Po can be far wider than the real one, as it is in PbTe and Bi₂Te₃.", "With spin–orbit coupling a gap in r²SCAN+rVV10 is usually too narrow, unless the bands are inverted, so it needn't be nearer the real one than the gap without."], "values": {"mean_charges_e": {"Pb": 1.15, "U": 2.16, "Sn": 1.19, "S": -0.95}, "charges_of_unlike_sites_e": {"Sn1": 1.16, "Sn2": 1.22}, "mean_basin_volumes_Å3": {"Pb": 24.9, "U": 18.0, "Sn": 22.3, "S": 29.4}}, "structure": {"cell": {"a": 7.084, "c": 18.195}, "sites": [["Pb", "3a", 0, 0, 0], ["U", "3a", 0, 0, 0.4869], ["Sn", "3a", 0, 0, 0.2854], ["Sn", "3a", 0, 0, 0.7961], ["S", "9b", 0.0033, 0.3793, 0.2241], ["S", "9b", 0.0155, 0.7244, 0.3958]], "relaxed_in": "r²SCAN+rVV10", "starting_structure": "a calculated one from the Alexandria database"}, "ground_state": {"method": "r²SCAN+rVV10", "program": "our DFT code", "energy_above_hull_meV_per_atom": 153, "magnetic_order": "none"}, "run_times": {"this_property": ["Our DFT code, r²SCAN+rVV10 single point with Bader charges (10 atoms, 162 k-points): 75 s on 4 vCPUs (Intel Xeon)."]}}